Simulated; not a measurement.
{"formula": "Ca2Cu3Si", "space_group": "Cm", "property": "relaxed structure and formation energy", "method": {"name": "r²SCAN", "program": "dft", "known_error": "On alloys and other crystals with few anions or none in our tests, it missed measured formation enthalpies by 0.05 eV per atom and volumes by 1.5% on average. Its competing phases and elements may have used any of our builds. Put on one zero, their energies agreed within 0.13 meV per atom in nine of ten, but about one magnetic run in fifty ended in another state."}, "notes": ["A learned potential took the relaxation's first steps, and DFT finished it. No distortion of lower symmetry was looked for, except any that an order of spins or orbitals brings, so the crystal may be unstable against one.", "The hull is built from a list of measured and predicted phases of these elements, in the same method. Most of those were relaxed by a learned potential and then loosely by DFT, which in a few left the potential's cell as it was.", "In our tests the cohesive energies of 22 transition metals missed by 0.4 eV per atom on average, and a compound carries its elements' errors in proportion.", "The states at the Fermi level are averaged over about 0.1 eV.", "A label such as Ca1 counts that element's sites, in the structure's order.", "The formation energy is relative to fcc Ca, fcc Cu and diamond Si."], "values": {"formation_energy_eV_per_atom": -0.256, "energy_above_hull_meV_per_atom": 48, "cohesive_energy_eV_per_atom": 3.68, "band_gap_eV": 0.0, "states_at_fermi_level_per_eV_per_atom": 0.44, "unenhanced_sommerfeld_coefficient_mJ_per_K2_per_mol_of_atoms": 1.03, "density_g_per_cm3": 4.52, "volume_Å3_per_atom": 18.28, "magnetic_order": "none", "dimensions_of_bonding": 3, "is_polar": true, "nearest_neighbours_Å": {"Cu–Si": 2.41, "Ca–Cu": 2.9}, "neighbours": {"Ca1": "9 Cu at 2.90 to 3.25 Å, 3 Si (1 at 3.00 and 2 at 3.02 Å) and 3 Ca (2 at 3.52 and 1 at 3.56 Å)", "Ca2": "9 Cu at 2.98 to 3.29 Å, 3 Si (1 at 3.03 and 2 at 3.23 Å) and 3 Ca (2 at 3.52 and 1 at 3.56 Å)", "Cu1": "2 Si at 2.41 Å (126° apart), 2 Cu at 2.67 and 2.74 Å and 6 Ca (3 at 2.98, 1 at 3.04 and 2 at 3.25 Å)", "Cu2": "1 Si at 2.43 Å, 3 Cu (2 at 2.53 and 1 at 2.67 Å) and 6 Ca at 2.99 to 3.20 Å", "Cu3": "1 Si at 2.48 Å, 3 Cu (2 at 2.53 and 1 at 2.74 Å) and 6 Ca at 2.90 to 3.29 Å", "Si": "4 Cu (2 at 2.41, 1 at 2.43 and 1 at 2.48 Å) and 6 Ca at 3.00 to 3.23 Å"}, "lowest_mixture_of_other_formulas": [{"formula": "Ca3Cu2Si2", "space_group": "Pbcm", "share_of_atoms": 0.5, "formation_energy_eV_per_atom": -0.43, "structure_is_by_analogy": true}, {"formula": "CaCu5", "space_group": "P6/mmm", "share_of_atoms": 0.429, "formation_energy_eV_per_atom": -0.115, "structure_is_from": "the Materials Project"}, {"formula": "Ca2Si", "space_group": "Pnma", "share_of_atoms": 0.071, "formation_energy_eV_per_atom": -0.544, "structure_is_from": "the Materials Project"}], "energy_above_that_mixture_meV_per_atom": 48}, "structure": {"cell": {"a": 10.005, "b": 4.292, "c": 7.105, "beta": 134.02}, "sites": [["Ca", "2a", 0, 0, 0], ["Ca", "2a", 0.1121, 0, 0.6218], ["Cu", "2a", 0.3779, 0, 0.5606], ["Cu", "2a", 0.406, 0, 0.2132], ["Cu", "2a", 0.7227, 0, 0.0617], ["Si", "2a", 0.7252, 0, 0.4127]], "relaxed_in": "r²SCAN", "before_relaxation": {"source": "a calculated one from the Alexandria database", "space_group": "Cm", "cell": {"a": 10.084, "b": 4.333, "c": 7.121, "beta": 133.85}, "sites": [["Ca", "2a", 0, 0, 0], ["Ca", "2a", 0.1108, 0, 0.619], ["Cu", "2a", 0.3784, 0, 0.5625], ["Cu", "2a", 0.4065, 0, 0.211], ["Cu", "2a", 0.7201, 0, 0.0561], ["Si", "2a", 0.7257, 0, 0.4124]]}}, "notes_on_the_results": {"notes": ["Another structure of this formula, one built by analogy with a form of Mg₂Cu₃Si, in space group P6_3/mmc, lies 7 meV per atom below the crystal. That structure has a formation energy of −0.263 eV per atom and 17.0 Å³ per atom, and is listed with 12 atoms in its primitive cell. On its own mesh of k-points, that structure's gap is zero in r²SCAN.", "No lower state came from starting with parallel spins."]}, "run_times": {"relaxation_and_ground_state": ["The learned potential PET-MAD, first guess at the structure, which DFT may not use (6 atoms): 12 s on 4 vCPUs (AMD EPYC).", "r²SCAN single point, 5 runs (6 atoms): from 10 s (320 k-points, light settings) to 34 s (864 k-points) on 4 vCPUs (AMD EPYC), summing to 1.7 min.", "r²SCAN relaxation (6 atoms, 360 k-points, 6 steps): 11 s on 16 vCPUs (AMD EPYC).", "r²SCAN single point with band energies (6 atoms, 384 k-points, bands at 554 k-points): 15 s on 16 vCPUs (AMD EPYC).", "Together these used 15 vCPU-minutes."]}}